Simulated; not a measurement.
{"formula": "Y2CH2", "space_group": "P-3m1", "property": "Seebeck coefficient against doping and temperature", "of": {"carriers": "electrons"}, "method": {"name": "Boltzmann equation at a constant relaxation time, on r²SCAN's bands with spin–orbit coupling", "program": "The DFT code and BoltzTraP2 26.3.1", "known_error": "In our tests on six undoped semimetals at 300 K, it had the wrong sign in four, and missed the measured coefficients by 9 to 177 μV/K. In later tests with the DFT code on ScAs and WSi₂, whose bands overlap by over 1 eV, it had the right signs, and missed their small coefficients by up to 7 μV/K. Our only test on a doped crystal whose bands overlap by over 0.1 eV in r²SCAN was Cu₃SbSe₄, which is really a semiconductor, and there it missed measured coefficients by up to 340 μV/K."}, "notes": ["BoltzTraP2 interpolated the bands from 558 k-points that symmetry leaves distinct, and misses further points near the edges by about 1 meV.", "Each mass is that of one parabolic band with as many electrons and the same conductivity or Seebeck coefficient. Those are of the electrons alone, and count the undoped crystal's own among them.", "The values without an axis are for grains of all orientations side by side.", "While one sign of carrier conducts, the coefficient depends on how the relaxation time changes with energy, and not on its length. The second set of values has scattering in proportion to the density of states, which in doped crystals missed measurements by more, nearly always falling short, and sometimes had the wrong sign. Among undoped semimetals it had the measured sign in CoSi, NbP, NbAs, TaAs and ScAs, but on r²SCAN's bands not in Fe₂VAl.", "Doping only moves the Fermi level in the static crystal's bands, which is crude at 10²¹ per cm³. Phonon drag and polarons are left out, and whether the crystal can be so doped or so heated isn't calculated."], "caution": "Some of these results are doubtful; see the notes after them.", "structure": {"cell": {"a": 3.665, "c": 6.007}, "sites": [["Y", "2d", "1/3", "2/3", 0.2245], ["C", "1a", 0, 0, 0], ["H", "2d", "1/3", "2/3", 0.6102]], "relaxed_in": "r²SCAN", "starting_structure": "a measured one, of the deuterated compound, from the Crystallography Open Database"}, "values": {"net_doping_per_cm3": [1e+18, 1e+19, 1e+20, 1e+21], "seebeck_coefficient_microvolt_per_K": {"300 K": [-28, -28, -30, -31], "600 K": [-40, -41, -48, -58], "900 K": [-45, -46, -54, -77]}, "seebeck_coefficient_with_scattering_by_density_of_states_microvolt_per_K": {"300 K": [38, 36, 23, 5], "600 K": [70, 70, 66, 15], "900 K": [65, 65, 68, 38]}, "seebeck_coefficient_by_axis_microvolt_per_K": {"a": {"300 K": [-24, -24, -27, -27], "600 K": [-33, -34, -40, -51], "900 K": [-35, -36, -44, -68]}, "c": {"300 K": [-32, -33, -35, -36], "600 K": [-50, -50, -57, -67], "900 K": [-59, -60, -68, -88]}}, "conductivity_over_relaxation_time_1e18_per_ohm_m_s": {"300 K": [29, 29, 31, 57], "600 K": [30, 30, 32, 56], "900 K": [33, 33, 34, 55]}, "conductivity_over_relaxation_time_by_axis_1e18_per_ohm_m_s": {"a": {"300 K": [25, 25, 27, 46], "600 K": [26, 26, 28, 45], "900 K": [28, 28, 29, 44]}, "c": {"300 K": [36, 37, 40, 79], "600 K": [38, 39, 42, 78], "900 K": [42, 42, 45, 78]}}, "undoped_seebeck_coefficient_microvolt_per_K": {"300 K": -27, "600 K": -40, "900 K": -45}, "undoped_seebeck_coefficient_with_scattering_by_density_of_states_microvolt_per_K": {"300 K": 38, "600 K": 70, "900 K": 65}, "undoped_seebeck_coefficient_by_axis_microvolt_per_K": {"a": {"300 K": -24, "600 K": -33, "900 K": -35}, "c": {"300 K": -32, "600 K": -49, "900 K": -59}}, "undoped_conductivity_over_relaxation_time_1e18_per_ohm_m_s": {"300 K": 29, "600 K": 30, "900 K": 33}, "undoped_conductivity_over_relaxation_time_by_axis_1e18_per_ohm_m_s": {"a": {"300 K": 25, "600 K": 26, "900 K": 28}, "c": {"300 K": 36, "600 K": 38, "900 K": 42}}, "undoped_carriers_of_each_sign_per_cm3": {"300 K": 2.1e+20, "600 K": 2.4e+20, "900 K": 2.8e+20}, "fermi_level_above_the_conduction_band_bottom_eV": {"300 K": [0.09, 0.09, 0.11, 0.24], "600 K": [0.07, 0.07, 0.09, 0.23], "900 K": [0.04, 0.04, 0.06, 0.21]}, "conductivity_mass_in_electron_masses": {"300 K": [0.55, 0.55, 0.56, 0.67], "600 K": [0.59, 0.59, 0.6, 0.7], "900 K": [0.65, 0.65, 0.66, 0.75]}, "seebeck_mass_in_electron_masses": {"300 K": [1.4, 1.4, 1.4, 1.6], "600 K": [1.5, 1.5, 1.5, 1.7], "900 K": [1.5, 1.5, 1.6, 1.7]}, "highest_power_factor_over_relaxation_time_1e10_W_per_m_K2_s": {"300 K": 5.5, "600 K": 19, "900 K": 33}, "doping_at_that_power_factor_per_cm3": {"300 K": 1e+21, "600 K": 1e+21, "900 K": 1e+21}, "seebeck_coefficient_at_that_power_factor_microvolt_per_K": {"300 K": -31, "600 K": -58, "900 K": -77}, "overlap_of_these_bands_eV": 0.57}, "ground_state": {"method": "r²SCAN", "program": "dft", "energy_above_hull_meV_per_atom": 0, "magnetic_order": "none"}, "notes_on_the_results": {"notes": ["The undoped crystal's own electrons and holes change the coefficient by 10 μV/K or more up to 10²¹ per cm³ at 300 K, up to 10²¹ at 600 K and up to 10²¹ at 900 K, and the second set's often at heavier doping and lower temperature too. Those values hang on the overlap, and on giving electrons and holes the same relaxation time. r²SCAN can close a real gap. HSE06 gives these bands no gap.", "The bands have an overlap of 0.57 eV, against an overlap of 0.57 eV without spin–orbit coupling. A narrow gap or an overlap can change much with the method, and these results with it.", "Within 0.3 eV of their bottom, the conduction bands have minima at M (3 valleys). Valleys with a barrier of under 15 meV between them count as one.", "If the real crystal has a gap, even HSE06 may leave it too narrow or closed, since the structure was relaxed without one, which can move the bonds that set it.", "The undoped values hang on the overlap, and the coefficient above all on the assumption that electrons and holes have the same relaxation time. At 300, 600 and 900 K the two sets disagree even in its sign, so the bands alone don't settle it.", "The highest power factor is sought among the dopings of 10¹⁷ to 10²¹ per cm³ that give the coefficient the carriers' own sign, and leave the Fermi level within 0.5 eV of the overlap. At 300, 600 and 900 K it is still rising at one of those limits. At 300, 600 and 900 K its coefficient is under 100 μV/K in size, so the carriers' own conduction of heat would leave a poor thermoelectric."]}, "run_times": {"this_property": ["r²SCAN+SOC single point with band energies, 3 runs (5 atoms, 847 k-points): from 9 s (bands at 72 k-points) to 11 s (bands at 261 k-points) on 16 vCPUs (Intel Xeon), summing to 30 s.", "BoltzTraP2, band interpolation and Boltzmann transport (5 atoms, 4 bands, 558 irreducible k-points): 10 s on 4 vCPUs (AMD EPYC).", "BoltzTraP2, band interpolation and search for valleys (5 atoms, 4 bands, 558 irreducible k-points): 8 s on 4 vCPUs (AMD EPYC).", "Together these used 9.2 vCPU-minutes."]}}